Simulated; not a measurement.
{"formula": "W2OsB2", "space_group": "Pnnm", "property": "optical response and colour of a metal", "method": {"name": "r²SCAN", "program": "dft", "known_error": "In our tests on 21 metals, its reflectance near 633 nm missed the measured one by 4 percentage points in the median, but by 19 to 28 in copper, TiN and AuAl₂, and in an earlier test by 38 in VN."}, "notes": ["The spectrum is that of independent particles, without local fields or spin–orbit coupling. The free electrons' damping isn't calculated, but taken as 0.1 eV. The transitions between bands are smeared by 0.1 eV, and their lifetimes, which would smooth peaks and dips, are left out.", "A reflectance is a flat surface's at normal incidence, and the colour is that of its mirror reflection in daylight. They and ε are means over polarisations. The film is free-standing and has that mean ε, and the sunlight is AM1.5G. The sphere is far smaller than the wavelength, and a value for a range is a mean over photon energy.", "The lowest plasmon is taken as the first energy at which ε₁ rises through zero with an ε₂ under 2, or under 5 if that zero is sharp."], "caution": "The crystal's structure or ground state is in some doubt; see the notes after the results.", "values": {"unscreened_plasma_energy_of_free_electrons_eV": 3.75, "least_unscreened_plasma_energy_over_polarisations_eV": 3.16, "polarisation_of_plasmon_and_onset": "along c", "lowest_plasmon_eV": null, "interband_onset_eV": null, "reflectance_percent": {"450 nm": 55, "550 nm": 58, "633 nm": 60, "650 nm": 60}, "permittivity_at_633_nm": {"ε1": -0.97, "ε2": 29}, "interband_ε2": {"0.5 eV": 107, "0.75 eV": 71, "1 eV": 58, "1.25 eV": 45, "1.5 eV": 34, "2 eV": 28, "3 eV": 19, "5 eV": 14}, "plasmonic_quality_−ε1/ε2_at_633_nm": 0.03, "colour_CIELAB": {"L*": 81, "a*": 0, "b*": 2, "C*": 2}, "sunlight_absorbed_by_an_opaque_piece_percent": 37, "daylight_through_a_10_nm_film_percent": 17, "width_of_hyperbolic_range_eV": 0.0, "absorption_of_a_small_sphere_in_water_um2_per_um3": {"400 to 700 nm": 11, "700 to 1350 nm": 3.6}, "mean_interband_ε2_from_800_to_2500_nm": 59}, "structure": {"cell": {"a": 7.547, "b": 9.638, "c": 3.068}, "sites": [["W", "4g", 0.0736, 0.1397, 0], ["W", "4g", 0.308, 0.8685, 0], ["Os", "4g", 0.1185, 0.6065, 0], ["B", "4g", 0.3767, 0.2674, 0], ["B", "4g", 0.3848, 0.4605, 0]], "relaxed_in": "r²SCAN", "starting_structure": "a calculated one from the Materials Project"}, "ground_state": {"method": "r²SCAN", "program": "dft", "energy_above_hull_meV_per_atom": 35, "magnetic_order": "none"}, "notes_on_the_results": {"notes": ["The free electrons' plasma energy is 3.75 eV (3.2 along a, 3.7 along b and 4.3 along c). The plasmon is given for light polarised along c, where the crystal conducts best. That polarisation's ε₁ first rises through zero at 1.55 eV, but with an ε₂ of 30 that is too damped to count as a plasmon. That polarisation has no plasmon up to 24 eV.", "For light polarised along c, the ε₂ of the transitions between bands is already over 1 at 0.3 eV, the lowest energy that is looked at, so no onset is given.", "At 633 nm, by axis, ε is 4.1 + 32i along a, −8.7 + 28i along b and 1.7 + 26i along c. Depending on the polarisation, it reflects 59% along a, 65% along b and 57% along c, a contrast of 8 points.", "The absorption of a small sphere of it in water has no strong, clear peak between 0.5 and 5 eV, but rises to 33 μm² per μm³ by 5 eV. The sphere's plasmon needs ε₁ near −3.5 and a small ε₂.", "From 0.87 eV to 4.34 eV, ε₁ is negative for one polarisation and positive for another, and that is the widest of several such stretches. But to count as hyperbolic it has to be larger in size than ε₂ in both, and no such range is 0.05 eV wide. Within that stretch it comes nearest at 2.28 eV, where ε is −0.01 + 26i along a, −7.6 + 23i along b and 7.5 + 25i along c.", "The remaining notes are on the crystal's structure and ground state.", "Learned potentials relaxed some other structures of this formula and put them higher, and DFT didn't calculate them, so one may still be lower."]}, "run_times": {"this_property": ["r²SCAN single point with independent-particle optics (20 atoms, 280 k-points, 134 empty bands): 28 min on 16 vCPUs (AMD EPYC)."]}}